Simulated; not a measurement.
{"material": "amorphous SiO₂/largely crystalline HfO₂ with an oxide layer of 75% Pa and 25% Ga", "family": "dipole layers between amorphous silica and largely crystalline hafnia", "design": {"dopant": "Pa", "codopant": "Ga", "share": 25}, "added_cations_1e14_per_cm2": {"Ga": 1.81, "Pa": 5.44}, "method": "Learned potentials made this structure. NEP89 quenched the two films, and PET-MAD relaxed them, and then, with every mass set to 25 u, melted the middle of the stack at 5000 K, held it at 3200 K for 4.5 ps, cooled it to 1400 K in 9 ps and then to 100 K, and relaxed it. r²SCAN at 500 eV (PAW, Γ point, dipole correction) then relaxed it for up to 12 steps, towards 0.12 eV/Å. Atoms tagged 0 stayed where the potentials put them, and those tagged 2 moved as one body. The undoped stacks' and crystalline oxides' values were calculated beforehand in the DFT code, with the same PAW files. A threshold shift is the vacuum step of a blank, which is the same stack with a layer of HfO₂, less this stack's.", "check_against_measurements": "This method missed its check: for six elements, differences between mean shifts were 0.32 V off, where 0.25 was allowed and predicting no change gives 0.44. That supports a large change's direction, and not its size. The other quantities are unchecked. No measured shift was compared for Ga. No measured shift was compared for Pa.", "limits": "There is no silicon channel, gate metal or fixed charge, and the layer was put at the interface by hand. The potentials have no explicit long-range electrostatics. PET-MAD's energies favour large dipoles more than r²SCAN's do, so it probably exaggerates differences between layers. The slab's free faces can set its gap. The melt's height is fixed by an assumed volume for each oxide, which the added thickness mostly repeats.", "note": "This is one small glass. Its step scatters from glass to glass by 0.6 to 1.2 V, depending on the layer, so only the mean of many is a prediction. A state's shares are as the DFT code divides it among the atoms, and another division would give other shares.", "zero_of_the_shifts": "The blank only adds HfO₂ to HfO₂, which should shift nothing, yet its vacuum step lies 0.26 ± 0.05 V from that of the stack with no layer, for an unknown cause. So the zero of these shifts is unsure by about that much, and those from the blank were mostly more negative than the measured ones. This layer's mean shift is negative from the blank and positive from the stack with no layer, so the calculation doesn't show which way it moves a threshold.", "threshold_shift_of_all_cells_V": {"mean": -0.136, "standard_error": 0.065, "cells": 128, "mean_from_the_stack_with_no_layer": 0.129}, "r2SCAN": {"vacuum_step_hafnia_less_silica_eV": -1.356, "slab_gap_eV": 2.977, "highest_filled_state_shares": {"O": 0.93, "Si": 0.03, "Hf": 0.01, "Ga": 0.0, "Pa": 0.03}, "lowest_empty_state_shares": {"O": 0.09, "Si": 0.0, "Hf": 0.0, "Ga": 0.0, "Pa": 0.91}, "threshold_shift_V": -0.039, "largest_force_left_eV_per_angstrom": 0.1, "dopants": {"Ga": {"effective_coordination_number": 3.88, "oxygen_bond_angstrom": 1.845, "share_of_its_oxygens_on_Si": 0.25, "share_of_its_oxygens_on_Hf": 0.75}, "Pa": {"effective_coordination_number": 4.77, "oxygen_bond_angstrom": 2.142, "share_of_its_oxygens_on_Si": 0.3, "share_of_its_oxygens_on_Hf": 0.59}}, "Si_O_Si_bridges": 41, "oxygens_on_one_Si": 14, "O_O_bonds": 0}, "structure_from_the_learned_potentials": {"cell_angstrom": [10.5, 10.5, 29.0], "elements": "O O Si O Si O O O O O Si Si O O O O O O O Si O O Si O O O O O Si O O O O Si O Si O Si O O Si O O O Si O O O Si O Si Si Si Si Si O O O O O O O O O Si Si Si Si O Si O Si O O O Hf O O O O O O O Hf Hf O O O O O Hf Hf O O O O O O Hf Hf O O Hf O Hf O O Hf Hf O Hf Hf O O Hf O Hf O O Hf O O O O O O Hf O Hf O O Hf O O O Hf O Hf Hf O O Hf Hf O O Ga O O O Pa Ga O O O O O Pa Pa O O O O Pa Pa O O O O O Pa", "tags": "11101100100001111100010011001010101110101001101101000000001100000111111121221212111222211121221111211111122112211222122221212222112211121122211211111111111111111111111111", "positions_angstrom": [[0.58, 3.199, 11.712], [10.288, 3.802, 9.077], [1.95, 0.516, 9.3], [2.556, 7.418, 8.543], [1.732, 8.136, 12.968], [7.467, 6.555, 14.894], [2.048, 0.667, 7.716], [3.734, 3.728, 5.782], [1.374, 9.568, 9.68], [0.396, 8.59, 7.498], [4.088, 7.032, 8.193], [5.14, 9.681, 6.664], [4.251, 5.845, 7.105], [2.0, 9.641, 12.326], [4.311, 1.456, 15.191], [7.491, 4.814, 12.341], [0.124, 7.351, 9.664], [1.103, 6.985, 11.982], [7.866, 5.01, 7.394], [4.957, 4.532, 6.467], [5.914, 10.472, 7.865], [8.215, 0.064, 9.074], [1.022, 4.642, 8.356], [4.654, 8.32, 7.403], [6.438, 1.67, 10.383], [6.641, 8.996, 10.184], [7.579, 8.41, 7.694], [7.849, 2.363, 8.133], [1.868, 3.087, 12.673], [9.134, 9.117, 5.622], [3.252, 2.914, 11.804], [1.551, 3.405, 7.444], [7.324, 4.301, 9.789], [1.189, 8.236, 8.847], [2.307, 6.565, 15.706], [0.519, 6.185, 10.698], [3.825, 5.828, 11.79], [7.139, 3.821, 8.213], [5.925, 9.428, 14.235], [9.204, 5.132, 5.25], [10.446, 2.742, 10.304], [6.347, 9.361, 5.588], [3.873, 10.435, 5.991], [1.597, 5.294, 9.756], [7.223, 7.964, 11.34], [7.524, 7.031, 5.507], [7.796, 6.764, 10.422], [0.963, 1.62, 9.801], [2.306, 0.413, 6.132], [3.316, 0.49, 10.193], [7.704, 5.474, 5.845], [7.001, 9.549, 8.688], [0.225, 5.644, 5.638], [2.143, 3.384, 5.902], [7.676, 8.526, 6.069], [5.615, 3.677, 7.684], [6.231, 4.824, 5.438], [2.024, 1.841, 5.399], [4.87, 6.663, 9.543], [8.996, 2.106, 10.576], [0.423, 7.21, 5.182], [0.58, 5.734, 7.232], [1.295, 9.807, 5.467], [1.266, 4.502, 5.074], [0.193, 8.676, 5.907], [4.565, 7.059, 11.115], [8.084, 5.257, 10.898], [7.854, 1.554, 9.569], [9.714, 5.318, 11.098], [8.82, 10.315, 16.501], [4.203, 0.357, 12.579], [3.381, 9.96, 11.474], [9.132, 6.909, 22.092], [0.423, 2.906, 16.529], [7.382, 9.662, 23.865], [5.635, 8.373, 23.486], [5.175, 0.978, 17.728], [2.136, 4.389, 21.902], [2.239, 8.078, 18.206], [3.886, 1.979, 23.924], [2.471, 2.441, 18.198], [3.008, 4.083, 15.772], [4.933, 6.01, 15.27], [9.138, 3.13, 23.49], [0.384, 0.545, 22.391], [5.64, 4.381, 21.905], [0.388, 1.979, 23.919], [4.798, 8.359, 17.082], [0.421, 0.487, 20.166], [5.884, 3.431, 16.267], [9.133, 8.374, 23.484], [9.008, 9.771, 19.814], [3.879, 9.663, 23.86], [7.383, 7.221, 23.912], [4.244, 2.903, 20.183], [2.936, 9.758, 15.312], [3.818, 5.596, 20.268], [6.004, 6.039, 18.216], [7.384, 5.79, 22.386], [7.566, 2.726, 17.148], [1.862, 4.501, 13.522], [6.728, 2.329, 13.407], [5.441, 1.282, 19.701], [3.137, 7.624, 13.513], [1.349, 9.05, 16.292], [3.881, 7.223, 23.912], [3.884, 4.418, 23.857], [2.53, 4.013, 19.638], [0.496, 1.809, 18.287], [0.38, 9.664, 23.856], [3.882, 5.792, 22.386], [4.002, 2.711, 16.788], [7.475, 5.396, 20.248], [7.388, 1.977, 23.926], [3.884, 0.545, 22.398], [0.386, 4.42, 23.853], [3.522, 5.69, 13.798], [5.638, 9.632, 21.907], [2.135, 6.912, 22.088], [5.638, 3.127, 23.492], [2.137, 1.659, 22.103], [0.239, 8.496, 19.797], [5.634, 6.906, 22.095], [9.206, 5.72, 18.299], [2.131, 9.635, 21.902], [9.136, 4.384, 21.902], [2.137, 3.131, 23.488], [5.637, 1.656, 22.11], [1.984, 9.678, 19.628], [1.508, 10.493, 17.815], [9.135, 1.66, 22.106], [7.386, 0.542, 22.399], [0.346, 5.688, 20.296], [3.845, 8.522, 10.956], [6.542, 2.965, 18.979], [2.133, 8.375, 23.481], [4.929, 4.147, 13.469], [5.54, 4.58, 19.731], [0.383, 5.794, 22.38], [7.388, 4.418, 23.86], [9.128, 9.635, 21.905], [9.404, 4.324, 19.82], [0.493, 6.886, 18.595], [0.384, 7.224, 23.908], [4.166, 4.357, 18.12], [3.016, 0.636, 14.097], [7.319, 0.493, 20.246], [5.881, 7.348, 12.02], [1.752, 1.856, 13.711], [6.835, 4.472, 14.417], [7.626, 6.634, 18.734], [0.67, 8.382, 14.181], [8.356, 3.917, 15.779], [10.217, 10.171, 15.715], [10.464, 7.569, 16.756], [9.295, 0.211, 18.028], [9.044, 7.691, 14.544], [0.916, 4.749, 15.794], [1.702, 5.299, 18.07], [9.112, 2.839, 18.481], [0.649, 3.175, 19.827], [7.936, 8.995, 16.189], [4.013, 6.416, 17.102], [5.476, 10.022, 15.903], [3.764, 0.179, 20.164], [7.723, 0.996, 16.17], [8.272, 8.325, 12.532], [7.974, 8.303, 19.168], [10.064, 5.795, 14.589], [5.298, 2.431, 12.054]]}, "structure_after_r2SCAN": {"cell_angstrom": [10.5, 10.5, 29.0], "elements": "O O Si O Si O O O O O Si Si O O O O O O O Si O O Si O O O O O Si O O O O Si O Si O Si O O Si O O O Si O O O Si O Si Si Si Si Si O O O O O O O O O Si Si Si Si O Si O Si O O O Hf O O O O O O O Hf Hf O O O O O Hf Hf O O O O O O Hf Hf O O Hf O Hf O O Hf Hf O Hf Hf O O Hf O Hf O O Hf O O O O O O Hf O Hf O O Hf O O O Hf O Hf Hf O O Hf Hf O O Ga O O O Pa Ga O O O O O Pa Pa O O O O Pa Pa O O O O O Pa", "tags": "11101100100001111100010011001010101110101001101101000000001100000111111121221212111222211121221111211111122112211222122221212222112211121122211211111111111111111111111111", "positions_angstrom": [[0.532, 3.192, 11.67], [10.266, 3.804, 9.049], [1.937, 0.509, 9.288], [2.556, 7.418, 8.543], [1.776, 8.129, 12.908], [7.486, 6.541, 14.819], [2.048, 0.667, 7.716], [3.734, 3.728, 5.782], [1.365, 9.563, 9.691], [0.396, 8.59, 7.498], [4.088, 7.032, 8.193], [5.14, 9.681, 6.664], [4.251, 5.845, 7.105], [2.05, 9.648, 12.293], [4.283, 1.407, 15.06], [7.482, 4.852, 12.318], [0.116, 7.34, 9.642], [1.143, 6.986, 11.93], [7.866, 5.01, 7.394], [4.957, 4.532, 6.467], [5.914, 10.472, 7.865], [8.223, 0.055, 9.065], [1.022, 4.642, 8.356], [4.654, 8.32, 7.403], [6.42, 1.659, 10.341], [6.634, 9.012, 10.186], [7.579, 8.41, 7.694], [7.849, 2.363, 8.133], [1.843, 3.049, 12.581], [9.134, 9.117, 5.622], [3.222, 2.886, 11.72], [1.551, 3.405, 7.444], [7.323, 4.298, 9.785], [1.189, 8.236, 8.847], [2.291, 6.437, 15.542], [0.522, 6.179, 10.67], [3.776, 5.839, 11.713], [7.139, 3.821, 8.213], [5.901, 9.422, 14.128], [9.204, 5.132, 5.25], [10.418, 2.729, 10.259], [6.347, 9.361, 5.588], [3.873, 10.435, 5.991], [1.602, 5.277, 9.754], [7.217, 7.96, 11.314], [7.524, 7.031, 5.507], [7.792, 6.772, 10.384], [0.95, 1.612, 9.785], [2.306, 0.413, 6.132], [3.326, 0.493, 10.134], [7.704, 5.474, 5.845], [7.001, 9.549, 8.688], [0.225, 5.644, 5.638], [2.143, 3.384, 5.902], [7.676, 8.526, 6.069], [5.615, 3.677, 7.684], [6.231, 4.824, 5.438], [2.024, 1.841, 5.399], [4.901, 6.646, 9.516], [8.978, 2.094, 10.561], [0.423, 7.21, 5.182], [0.58, 5.734, 7.232], [1.295, 9.807, 5.467], [1.266, 4.502, 5.074], [0.193, 8.676, 5.907], [4.564, 7.056, 11.07], [8.084, 5.271, 10.874], [7.846, 1.54, 9.551], [9.712, 5.326, 11.08], [8.764, 10.28, 16.357], [4.232, 0.366, 12.496], [3.415, 9.959, 11.399], [9.082, 6.861, 21.912], [0.355, 2.816, 16.373], [7.332, 9.614, 23.685], [5.585, 8.325, 23.305], [5.167, 0.938, 17.567], [2.087, 4.341, 21.722], [2.2, 8.021, 18.022], [3.836, 1.931, 23.744], [2.432, 2.392, 18.038], [2.918, 3.968, 15.617], [4.902, 5.892, 15.212], [9.089, 3.083, 23.31], [0.334, 0.497, 22.211], [5.59, 4.333, 21.725], [0.338, 1.931, 23.739], [4.74, 8.285, 16.916], [0.376, 0.441, 20.0], [5.856, 3.376, 16.132], [9.083, 8.326, 23.304], [8.971, 9.73, 19.648], [3.83, 9.616, 23.68], [7.334, 7.174, 23.732], [4.192, 2.862, 20.012], [2.927, 9.74, 15.218], [3.762, 5.562, 20.081], [5.935, 6.026, 18.089], [7.334, 5.742, 22.205], [7.528, 2.657, 17.012], [1.819, 4.47, 13.422], [6.702, 2.411, 13.344], [5.395, 1.236, 19.551], [3.181, 7.614, 13.443], [1.327, 9.028, 16.148], [3.831, 7.176, 23.731], [3.834, 4.371, 23.677], [2.481, 3.968, 19.47], [0.453, 1.776, 18.13], [0.33, 9.617, 23.676], [3.833, 5.744, 22.205], [3.971, 2.669, 16.64], [7.432, 5.354, 20.072], [7.338, 1.929, 23.746], [3.835, 0.497, 22.217], [0.336, 4.372, 23.673], [3.492, 5.652, 13.71], [5.588, 9.584, 21.727], [2.085, 6.864, 21.907], [5.589, 3.08, 23.312], [2.087, 1.612, 21.923], [0.203, 8.454, 19.623], [5.584, 6.858, 21.915], [9.159, 5.683, 18.126], [2.082, 9.587, 21.722], [9.086, 4.336, 21.722], [2.087, 3.083, 23.308], [5.587, 1.608, 21.93], [1.939, 9.636, 19.466], [1.443, 10.452, 17.659], [9.085, 1.612, 21.926], [7.336, 0.495, 22.218], [0.305, 5.646, 20.114], [3.871, 8.527, 10.878], [6.491, 2.919, 18.834], [2.083, 8.328, 23.301], [4.926, 4.158, 13.315], [5.496, 4.534, 19.567], [0.333, 5.746, 22.2], [7.339, 4.37, 23.68], [9.078, 9.587, 21.725], [9.36, 4.284, 19.654], [0.438, 6.849, 18.429], [0.335, 7.176, 23.727], [4.126, 4.333, 17.949], [2.984, 0.584, 13.972], [7.276, 0.442, 20.066], [5.872, 7.337, 11.985], [1.726, 1.816, 13.613], [6.792, 4.525, 14.369], [7.579, 6.592, 18.568], [0.705, 8.365, 14.104], [8.312, 3.884, 15.695], [10.126, 10.072, 15.529], [10.401, 7.556, 16.597], [9.254, 0.187, 17.864], [9.055, 7.716, 14.503], [0.869, 4.657, 15.633], [1.658, 5.268, 17.881], [9.056, 2.788, 18.342], [0.604, 3.146, 19.658], [7.867, 8.955, 16.114], [3.934, 6.394, 17.026], [5.472, 9.996, 15.798], [3.716, 0.135, 19.98], [7.672, 0.946, 15.996], [8.279, 8.298, 12.503], [7.955, 8.252, 19.017], [10.046, 5.816, 14.494], [5.282, 2.426, 11.999]]}, "run_times": ["melt and quench of 2 cells with the learned potential PET-MAD, 64 runs (170 atoms): 2,707 to 6,638 s each on 4 vCPUs (AMD EPYC, Intel Xeon).", "r²SCAN relaxation, 128 runs (170 atoms): 291 to 1,567 s each on 16 vCPUs (AMD EPYC, Intel Xeon).", "HSE06 single point, 4 runs (170 atoms): 476 to 1,054 s each on 16 vCPUs (AMD EPYC, Intel Xeon)."]}